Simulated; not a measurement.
{"formula": "TbGa3", "space_group": "P6_3/mmc", "property": "phonon spectrum", "method": {"name": "harmonic phonons by finite displacements in r²SCAN", "program": "Our DFT code for the forces and phonopy 4.13 for the interpolation, with our own scripts for the force constants and sums", "known_error": "In our tests on crystals that r²SCAN makes metals without moments, the entropy at 298 K was typically 2% from the measured one and at worst 13% too low (13 crystals), the highest optical frequency at Γ, without any longitudinal shift, typically 4% and at worst 14% (14), and the zone's boundary wasn't tested."}, "notes": ["The force constants are from frozen waves at 6 distinct wavevectors, on a superlattice that is at least 12 Å across.", "The electrons are smeared by 0.15 eV, which weakens any anomaly that comes from the Fermi surface.", "The sums over the modes are given whether or not the crystal survives to each temperature, and leave out anharmonicity, thermal expansion and the electrons' part.", "The sums also lack the part of the 4f electrons that are held in the core.", "The k-points can move a metal's low modes far: in our tests a denser mesh raised one by half in one metal, and made a large imaginary one real in another.", "An instability that the Fermi surface causes between the calculated wavevectors could be missed, as could a weak one to a uniform strain.", "The Debye temperature is that of a Debye spectrum with the same mean frequency, and can lie far from the usual one, which rests on the sound waves.", "The dispersion's lines are in the reciprocal axes of the conventional cell, and run from Γ up to the wave that doubles the primitive cell. A point with * is interpolated, which is least sure for the lowest branches, and can make a real mode imaginary.", "Our tests of these vibrations against measurement had no crystal with a partly filled 4f shell in the core.", "The remaining notes are on the crystal's structure and ground state.", "Tb is calculated as trivalent, with its 4f electrons held in the core, so their moment and levels are left out. Its PAW file is pslibrary's, regenerated with an added f projector that was set by agreement with VASP."], "values": {"has_imaginary_modes": false, "highest_frequency_cm-1": 209, "optical_frequencies_at_gamma_cm-1": [83, 83, 98, 99, 117, 117, 125, 125, 132, 134, 141, 141, 150, 164, 164, 169, 169, 179, 179, 185, 209], "frequencies_at_zone_boundary_cm-1": {"M": [43, 70, 78, 82, 91, 100, 103, 108, 113, 120, 125, 129, 129, 142, 144, 160, 164, 164, 166, 172, 176, 183, 186, 202], "L": [63, 63, 88, 88, 92, 92, 112, 112, 116, 116, 122, 122, 134, 134, 136, 136, 145, 145, 187, 187, 189, 189, 197, 197], "A": [83, 83, 87, 87, 87, 87, 119, 119, 119, 119, 121, 121, 121, 121, 126, 126, 142, 142, 192, 192, 192, 192, 197, 197]}, "dispersion_cm-1": {"(ζ, 0, 0)": {"ζ = 0": [0, 0, 0, 83, 83, 98, 99, 117, 117, 125, 125, 132, 134, 141, 141, 150, 164, 164, 169, 169, 179, 179, 185, 209], "ζ = 1/8*": [14, 22, 28, 84, 86, 96, 100, 117, 119, 120, 125, 134, 135, 139, 141, 152, 163, 164, 170, 171, 177, 178, 185, 209], "ζ = 1/4*": [28, 43, 54, 85, 91, 92, 103, 113, 118, 122, 125, 132, 134, 139, 142, 155, 162, 164, 172, 174, 176, 176, 186, 206], "ζ = 3/8*": [39, 60, 76, 84, 84, 98, 106, 110, 119, 119, 125, 127, 131, 141, 143, 158, 163, 164, 169, 173, 175, 181, 186, 204], "ζ = 1/2": [43, 70, 78, 82, 91, 100, 103, 108, 113, 120, 125, 129, 129, 142, 144, 160, 164, 164, 166, 172, 176, 183, 186, 202]}, "(ζ, ζ, 0)": {"ζ = 0": [0, 0, 0, 83, 83, 98, 99, 117, 117, 125, 125, 132, 134, 141, 141, 150, 164, 164, 169, 169, 179, 179, 185, 209], "ζ = 1/6*": [35, 49, 58, 88, 89, 91, 105, 109, 119, 123, 127, 127, 138, 139, 139, 157, 162, 164, 173, 174, 174, 177, 186, 205], "ζ = 1/4*": [52, 68, 73, 83, 87, 99, 99, 113, 117, 122, 126, 130, 134, 138, 139, 161, 163, 164, 168, 170, 178, 181, 186, 202], "ζ = 1/3*": [68, 68, 79, 79, 86, 91, 97, 117, 123, 123, 126, 126, 134, 134, 139, 163, 163, 163, 167, 167, 181, 181, 187, 201], "ζ = 1/2": [43, 70, 78, 82, 91, 100, 103, 108, 113, 120, 125, 129, 129, 142, 144, 160, 164, 164, 166, 172, 176, 183, 186, 202]}, "(0, 0, ζ)": {"ζ = 0": [0, 0, 0, 83, 83, 98, 99, 117, 117, 125, 125, 132, 134, 141, 141, 150, 164, 164, 169, 169, 179, 179, 185, 209], "ζ = 1/8*": [25, 25, 39, 85, 85, 89, 102, 116, 116, 118, 118, 128, 135, 139, 139, 156, 163, 163, 169, 169, 182, 182, 188, 206], "ζ = 1/4": [50, 50, 73, 75, 91, 91, 107, 107, 108, 112, 112, 120, 135, 135, 136, 150, 150, 162, 178, 178, 188, 188, 194, 200], "ζ = 3/8*": [71, 71, 73, 90, 95, 95, 108, 108, 111, 111, 117, 123, 128, 128, 133, 136, 136, 158, 187, 187, 192, 192, 196, 197], "ζ = 1/2": [83, 83, 87, 87, 87, 87, 119, 119, 119, 119, 121, 121, 121, 121, 126, 126, 142, 142, 192, 192, 192, 192, 197, 197]}}, "density_of_states": {"bin_width_cm-1": 20, "percent_of_modes": [0, 1, 4, 6, 14, 16, 21, 10, 9, 16, 3]}, "mean_frequency_cm-1": 131, "mean_frequency_by_element_cm-1": {"Tb": 102, "Ga": 140}, "debye_temperature_of_the_mean_frequency_K": 251, "widest_gap_cm-1": 0, "zero_point_energy_meV_per_atom": 24.3, "vibrational_free_energy_meV_per_atom": {"50 K": 24, "100 K": 19, "200 K": -4, "298 K": -39, "600 K": -188, "1000 K": -447}, "vibrational_entropy_J_per_K_mol_atoms": {"50 K": 4.4, "100 K": 14.3, "200 K": 28.9, "298 K": 38.4, "600 K": 55.5, "1000 K": 68.1}, "isochoric_heat_capacity_J_per_K_mol_atoms": {"50 K": 9.5, "100 K": 18.5, "200 K": 23.0, "298 K": 24.1, "600 K": 24.7, "1000 K": 24.9}, "isochoric_specific_heat_at_298_K_J_per_g_K": 0.261, "mean_on_site_force_constant_N_per_m": {"Tb": 109, "Ga": 87}, "rms_displacement_along_one_axis_at_298_K_Å": {"Tb": 0.082, "Ga": 0.091}, "rms_displacement_along_one_axis_at_0_K_Å": {"Tb": 0.034, "Ga": 0.044}, "rms_displacement_by_axis_at_298_K_Å": {"Tb": {"c": 0.085, "perpendicular to c": 0.081}, "Ga": {"c": 0.084, "perpendicular to c": 0.094}}}, "structure": {"cell": {"a": 6.286, "c": 4.478}, "sites": [["Tb", "2c", "1/3", "2/3", 0.25], ["Ga", "6h", 0.8552, 0.7104, 0.25]], "relaxed_in": "r²SCAN", "starting_structure": "a calculated one from the Materials Project"}, "ground_state": {"method": "r²SCAN", "program": "our DFT code", "energy_above_hull_meV_per_atom": 0, "magnetic_order_without_4f_moments": "none"}, "notes_on_the_results": {"notes": ["The zone's boundary is listed only where a wave doubles the cell. The softest mode there has 57% of its kinetic energy on Ga and 43% on Tb, and moves the atoms mostly perpendicular to c.", "The spectrum has no gap wider than 6 cm⁻¹."]}, "run_times": {"this_property": ["Our DFT code, r²SCAN single point (8 atoms, 768 k-points): 20 s on 4 vCPUs (Intel Xeon).", "Our DFT code, r²SCAN single point, 20 runs: from 19 s (8 atoms, 768 k-points) to 5.0 min (32 atoms, 192 k-points) on 16 vCPUs, summing to 45 min.", "phonopy, phonon spectrum and thermal properties from given force constants (8 atoms): 3 s on 4 vCPUs (AMD EPYC).", "phonopy, phonon density of states from given force constants (8 atoms): 3 s on 4 vCPUs (AMD EPYC).", "phonopy, phonon dispersion from given force constants (8 atoms): 3 s on 4 vCPUs (AMD EPYC).", "Together these used 12 vCPU-hours."]}}